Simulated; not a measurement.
{"formula": "K2Li2NpS4", "space_group": "C2/m", "property": "magnetic ordering temperature, exchange couplings and magnons", "method": {"name": "r²SCAN fit to collinear orders' energies, with a classical Monte Carlo", "program": "The DFT code and UppASD 6.0.2", "known_error": "Our tests had too few crystals with such spins to give its error."}, "notes": ["These values belong to the calculated collinear order, which may well not be the real one, and another order would have others.", "The couplings are from the energies of collinear orders, with the relaxed crystal held. 14 runs were made, in cells of up to 36 atoms. The k-meshes have 24 to 60 points.", "The Curie–Weiss temperature is much rougher than an ordering temperature, and can have the wrong sign where couplings compete.", "With the same couplings, quantum spins S would have mean-field and Curie–Weiss temperatures (S + 1)/S times as large as these classical ones.", "The remaining notes are on the crystal's structure and ground state.", "A partly filled 5f shell has several states in r²SCAN, and a calculation can end in one that is up to 0.1 eV per atom above the lowest, with another gap and another ranking of the magnetic orders.", "The ground state's moments on neptunium are the spins alone, without the orbital moments that spin–orbit coupling brings. The real moments on neptunium, and their order, may be quite different, or they may vanish.", "r²SCAN puts the filled 5f levels of neptunium too high and the empty ones too low, so the real gap may be much wider than r²SCAN's.", "With spin–orbit coupling a gap in r²SCAN is usually too narrow, so it needn't be nearer the real one than the gap without.", "r²SCAN can choose the wrong magnetic order, or give one to a crystal that really has none."], "caution": "Some of these results are doubtful; see the notes after them.", "structure": {"cell": {"a": 14.792, "b": 4.067, "c": 7.443, "beta": 110.58}, "sites": [["K", "4i", 0.1384, 0, 0.5621], ["Li", "4i", 0.3168, 0, 0.0117], ["Np", "2a", 0, 0, 0], ["S", "4i", 0.1948, 0, 0.168], ["S", "4i", 0.4813, 0, 0.2304]], "relaxed_in": "r²SCAN", "starting_structure": "a calculated one from the Alexandria database"}, "values": {"curie_temperature_K": null}, "ground_state": {"method": "r²SCAN", "program": "dft", "energy_above_hull_meV_per_atom": 18, "magnetic_order": "ferromagnetic", "kind_of_order_is_decided_in_this_method": false}, "notes_on_the_results": {"notes": ["The fit is too poor for any of the figures below to be given as a value. Such a misfit comes from couplings of more than two spins, from orbitals that are filled differently in different orders, or from longer couplings than could be fitted.", "They are fitted to E = −Σ J e·e over pairs of unit vectors, so a positive J favours parallel spins. There are 4 couplings, out to 8.1 Å, which take in those of longer bonds. Of the couplings, 3 are too small to tell from none, and taken as none. The fit misses the energies by 28 meV per spin, where those energies span 120 meV per spin. The spins are Np 3.0 μB, by the orders' net moments. Spin–orbit coupling is left out, and the functional describes the f moments of Np badly, so what follows may be far from the truth.", "The chief couplings in meV, each with the first atom's number of such neighbours: Np–Np −20.9 (2 at 4.07 Å).", "All of one atom's couplings add up to: Np −41.8 meV.", "Cooled in UppASD, the model ends in a spiral or canted state, 42 meV per spin below this order. In that state the Np–Np pairs at 4.07 Å that are parallel in this order have a mean cosine of −1.00. The gain is under twice what the fit misses its own energies by, so it doesn't show which state is really lower.", "In a classical Monte Carlo (UppASD) it is disordered even at a twenty-fifth of the 162 K of mean field, so no ordering temperature or magnons are given. Its couplings of over a twentieth of the strongest join the spins only into chains. The Curie–Weiss temperature is −162 K for these classical spins.", "The remaining notes are on the crystal's structure and ground state.", "The magnetic order is undecided, since the lowest states are too close to rank with confidence."]}, "run_times": {"this_property": ["r²SCAN single point, 14 runs (spin-polarised): from 11 s (18 atoms, 48 k-points) to 14 min (36 atoms, 24 k-points) on 16 vCPUs, summing to 55 min.", "UppASD, classical Heisenberg Monte Carlo temperature scan with the model's ground state (1 spin and 1 coupling per cell, supercells of some thousands of spins): 10 s on 16 vCPUs (Intel Xeon).", "Together these used 15 vCPU-hours."]}}